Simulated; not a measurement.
{"property": "hyperfine couplings of a paramagnetic defect, as ESR and ENDOR would see them", "host": "monoclinic HfO₂", "formula": "HfO2", "defect": "S on a site of O next to Sr on a site of Hf", "symbol": "S_O–Sr_Hf", "charge": 1, "spin_S": "1/2", "lies_on": "site 2 of O's 2 kinds (3 Hf at a mean 2.08 Å in the crystal)", "method": "Every coupling is calculated by DFT, and not measured, in the plane-wave PAW program VASP 6.6.1 (a patched build), with the tensors as in Szász, Hornos, Marsman and Gali (Phys. Rev. B 88, 075202). Each is under its method's name: the screened hybrid HSE06; DD-PBE0, an unscreened hybrid with a share of 1/ε∞ = 0.22 of exact exchange (with ε∞ from r²SCAN in our DFT code); the meta-GGA r²SCAN; or the GGA PBEsol. With less exact exchange a trapped carrier tends to spread further. The cell has 144 sites, on r²SCAN's lattice from our DFT code, with the Γ point alone, a cutoff of 400 eV and the PAW files Hf_sv, O, S_GW and Sr_sv_GW. The starting structure and the spin came from an earlier search over sites, shapes and spins, in r²SCAN and HSE06 in our DFT code. HSE06 relaxed it at that spin, aiming at forces under 0.05 eV/Å. Each method was then made self-consistent at that one structure and spin, from HSE06's orbitals. The contact term includes VASP's perturbative term for the core's polarisation at O, which VASP finds with a GGA's potential in every method. It leaves out the frozen core's polarisation at Hf, S and Sr. No quadrupole coupling is given for Hf, as the field gradient there depends too much on the PAW file or on spin–orbit coupling. The calculation is scalar-relativistic, with no spin–orbit coupling, and so has no g shift and no orbital term. It has no vibrations either. Nuclear spins, moments and abundances are from EasySpin's table, after Stone (IAEA INDC(NDS)-0658 and 0650).", "lab_check": "For nuclei other than transition-metal guests' own, the method passed its check against 73 measured couplings of 45 centres: HSE06's median error in a coupling's size was 7%, with 65 within 30%. DD-PBE0's was 7%, r²SCAN's 10% and PBEsol's 19%. HSE06's median error in 16 measured quadrupole couplings' sizes was 8%, and 58 of 71 centres had the point group of their source's model. Signs weren't checked, and many of the measured values were read from abstracts or from others' tables. Another 8 measured centres have no finished calculation.", "known_error": "In tests in HSE06 on a few centres, the largest coupling of the atom with the most spin changed by up to 7% in a cell twice as large (5 centres, in SiC, AlN, Si₃N₄ and HfO₂), by up to 3% with a higher cutoff and finer grids (9 centres), and by under 1% when relaxed further (10). In the first two of those tests, weaker couplings changed by up to 11% and 6%. All of those were at the Γ point. For five more centres in smaller cells of InGaZnO₄, In₂O₃ and ZnO, three of them at a mean-value point, the higher cutoff and finer grids changed none by over 4%. In narrower gaps the spin reaches further, and the errors are larger: for Se⁺ in Si, in PBEsol, 512 sites on a mesh changed the nearest Si's coupling by about 20%, and a weaker one by over a factor of two. Each PAW file was tested on a few small radicals or free ions, against all-electron X2C in PySCF in the same functional, with the coupling's operator by our own code. Each isotope below has VASP's error in a for the worst test with s-like spin, and for the worst with pure p or d spin, whose a comes from polarisation alone, where there was such a test. Those errors are percentages of the all-electron HSE06 value, and a positive one lies on the side away from zero. With p or d spin, much of r²SCAN's and PBEsol's difference from HSE06 in a is this error in the core's treatment, so b and the atoms' spins compare the functionals more fairly. The field gradients weren't tested in that way. Quadrupole couplings of B, Zn, Ga, Ge and In may be somewhat off. Searching 61 defects again, with three times the random moves, found a lower state at 7 of their 183 stable charges (4%).", "definitions": "Couplings are for H = S·A·I, with the state's whole spin S, and include the sign of the isotope's magnetic moment. The isotropic part a is the contact term. The axial part b is half of the dipolar principal value of largest size, so an axial tensor has a + 2b along its axis and a − b across it. At g = 2, 28.0 MHz splits a line by 1 mT. Vzz is the electric field gradient's principal value of largest size, and η is |Vxx − Vyy|/|Vzz|. In the methods other than HSE06, b and Vzz are from the principal values whose axes lie nearest to HSE06's. An atom's spin is the net spin, in electrons, of all the space that is nearer to it than to any other atom, so a vacancy's is shared among its neighbours. The parts by angular momentum are those within its PAW sphere, which misses much of a diffuse orbital and can take in some of a neighbour's. Places are in Å from the defect's middle. They and the axes are in the Cartesian frame of the primitive cell below. A small v is a vacancy.", "notes": ["In the search this charge was never the lowest, at any Fermi level in the gap, so it would be seen only out of equilibrium, as after light or irradiation."], "structure_in_HSE06": {"in_words": "One S lies between the sites, with 2 O at 1.66 to 2.03 Å, 3 Hf at 2.49 to 3.31 Å and 1 Sr at 2.74 Å. One Sr lies on a 7-fold site of Hf, with 6 O at 2.25 to 2.51 Å and 1 S at 2.74 Å. A 3-fold site of O is empty, 1.57 Å from the S and 2.19 Å from the Sr. Those two atoms are 2.74 Å apart.", "atoms_as_element_x_y_z_spin": ["S 0.34 1.00 0.75 0.48", "Sr -0.76 -1.37 -0.07 0.02", "O 0.27 -0.23 1.85 0.14", "O 0.95 2.88 0.29 0.22", "O -1.58 -2.82 -1.58 0.00", "O 1.31 -2.18 0.33 0.00", "Hf -0.39 1.09 -2.71 0.00", "O -1.99 -2.83 1.28 0.00", "Hf 2.48 1.47 -0.43 0.00", "O -1.83 0.00 -1.72 0.01", "O 1.40 2.00 -2.16 0.01", "O -2.42 0.06 1.16 0.00", "O 0.46 2.21 3.00 0.06", "Hf -1.32 1.11 2.71 0.00", "O 0.81 -0.49 -3.18 0.00", "O 2.93 -0.03 1.00 0.01", "O -1.90 2.61 1.26 0.00", "O -1.36 2.56 -1.37 0.01"]}, "spin_on_all_atoms_by_element": {"HSE06": {"Hf": 0.01, "O": 0.48, "S": 0.48, "Sr": 0.02}, "DD-PBE0": {"Hf": 0.01, "O": 0.48, "S": 0.48, "Sr": 0.02}, "r²SCAN": {"Hf": 0.01, "O": 0.5, "S": 0.47, "Sr": 0.02}, "PBEsol": {"Hf": 0.03, "O": 0.51, "S": 0.44, "Sr": 0.02}}, "isotopes": {"³³S": {"I": "3/2", "γ/2π_MHz/T": 3.272, "Q_barn": -0.0678, "natural_abundance_percent": 0.76, "tests_on_radicals": {"with s-like spin": {"all_electron_a_in_HSE06_MHz": 230, "VASP's_error_percent": {"HSE06": 1, "r²SCAN": -3, "PBEsol": 3}}, "with pure p spin": {"all_electron_a_in_HSE06_MHz": 34.3, "VASP's_error_percent": {"HSE06": -1, "r²SCAN": -18, "PBEsol": 18}}, "VASP's_error_in_b_in_HSE06_percent": 0}}, "⁸⁷Sr": {"I": "9/2", "γ/2π_MHz/T": -1.851, "Q_barn": 0.305, "natural_abundance_percent": 7.0, "tests_on_radicals": {"with s-like spin": {"all_electron_a_in_HSE06_MHz": -405, "VASP's_error_percent": {"HSE06": -2, "r²SCAN": 24, "PBEsol": -1}}, "VASP's_error_in_b_in_HSE06_percent": 8}}, "¹⁷O": {"I": "5/2", "γ/2π_MHz/T": -5.774, "Q_barn": -0.0256, "natural_abundance_percent": 0.038, "tests_on_radicals": {"with s-like spin": {"all_electron_a_in_HSE06_MHz": -275, "VASP's_error_percent": {"HSE06": 3, "r²SCAN": 15, "PBEsol": 6}}, "with pure p spin": {"all_electron_a_in_HSE06_MHz": -58.8, "VASP's_error_percent": {"HSE06": 5, "r²SCAN": 69, "PBEsol": 19}}, "VASP's_error_in_b_in_HSE06_percent": 2}}, "¹⁷⁷Hf": {"I": "7/2", "γ/2π_MHz/T": 1.728, "Q_barn": 3.37, "natural_abundance_percent": 18.6, "tests_on_radicals": {"with pure d spin": "none", "with s-like spin": {"all_electron_a_in_HSE06_MHz": 511, "VASP's_error_percent": {"HSE06": 10, "r²SCAN": 10, "PBEsol": 12}}, "VASP's_error_in_b_in_HSE06_percent": -7}}}, "about_the_shells": "No symmetry was imposed on the runs. The approximate point group has those of the crystal's operations that keep the nearby atoms within 0.07 Å (0.2 Å in a flexible network, if its bonds match), and the main spins and their couplings within 15%, in HSE06 or on a mesh if one was run. Spins and tensors are averaged over it, since the supercell and its k-point often have less symmetry than the defect. Where they split like nuclei by more than that, the group found is too low. A shell is the nuclei of one element that lie about as far from the defect's middle and whose principal values match within about 5% of the largest, by symmetry or by chance. Its values are their mean, and its place, neighbours and axis are those of one of them. Only the defect's own atoms, those with the most spin and the most strongly coupled are given, and none that lies nearly as close to the defect's image in the next cell. The values are for one frozen structure, whose spin can be gathered on fewer atoms than ESR finds. A real centre that hops or tunnels between like distortions shows their average, and one on another of the host's sites may differ.", "approximate_point_group": "C1", "shells": [{"nucleus": "³³S", "count": 1, "role": "the defect's own and the one with the most spin in HSE06", "place_Å": "0.34 1.00 0.75", "neighbours": "2 O at 1.66 to 2.03 Å, 3 Hf at 2.49 to 3.31 Å and 1 Sr at 2.74 Å", "spin_on_each_atom": {"HSE06": 0.485, "DD-PBE0": 0.482, "r²SCAN": 0.469, "PBEsol": 0.443}, "spin_in_its_sphere_in_HSE06": {"s": 0.045, "p": 0.294, "d": 0.012}, "isotropic_a_MHz": {"HSE06": 208, "DD-PBE0": 204, "r²SCAN": 223, "PBEsol": 186}, "axial_b_MHz": {"HSE06": 51.7, "DD-PBE0": 51.3, "r²SCAN": 49.3, "PBEsol": 45.6}, "principal_values_in_HSE06_MHz": [311, 160, 152], "axis_of_b_in_HSE06": "0.50 0.52 0.69", "quadrupole_coupling_eQVzz/h_MHz": {"HSE06": -49.1, "DD-PBE0": -48.8, "r²SCAN": -47.8, "PBEsol": -45.8}, "η_in_HSE06": 0.89}, {"nucleus": "⁸⁷Sr", "count": 1, "role": "the defect's own", "place_Å": "-0.76 -1.37 -0.07", "from_the_nearest_atom_with_the_most_spin_Å": 2.74, "neighbours": "6 O at 2.25 to 2.51 Å and 1 S at 2.74 Å", "spin_on_each_atom": {"HSE06": 0.02, "DD-PBE0": 0.02, "r²SCAN": 0.02, "PBEsol": 0.022}, "spin_in_its_sphere_in_HSE06": {"p": 0.003, "d": 0.012, "f": 0.002}, "isotropic_a_MHz": {"HSE06": -0.5, "DD-PBE0": -0.41, "r²SCAN": -3.69, "PBEsol": -0.47}, "axial_b_MHz": {"HSE06": -2.15, "DD-PBE0": -2.15, "r²SCAN": -2.12, "PBEsol": -2.1}, "principal_values_in_HSE06_MHz": [-4.8, 1.74, 1.57], "axis_of_b_in_HSE06": "0.37 0.86 -0.36", "quadrupole_coupling_eQVzz/h_MHz": {"HSE06": 77.9, "DD-PBE0": 77.9, "r²SCAN": 79.6, "PBEsol": 74.6}, "η_in_HSE06": 0.73}, {"nucleus": "¹⁷O", "count": 1, "place_Å": "0.95 2.88 0.29", "from_the_nearest_atom_with_the_most_spin_Å": 2.03, "neighbours": "1 S at 2.03 Å and 3 Hf at 2.15 to 2.21 Å", "spin_on_each_atom": {"HSE06": 0.219, "DD-PBE0": 0.217, "r²SCAN": 0.212, "PBEsol": 0.193}, "spin_in_its_sphere_in_HSE06": {"s": 0.007, "p": 0.184}, "isotropic_a_MHz": {"HSE06": -52.0, "DD-PBE0": -50.1, "r²SCAN": -59.5, "PBEsol": -37.4}, "core's_part_of_a_in_HSE06_MHz": 30.8, "axial_b_MHz": {"HSE06": -36.7, "DD-PBE0": -36.2, "r²SCAN": -35.6, "PBEsol": -30.8}, "principal_values_in_HSE06_MHz": [-125, -15.8, -14.8], "axis_of_b_in_HSE06": "0.16 0.81 -0.57", "quadrupole_coupling_eQVzz/h_MHz": {"HSE06": -4.55, "DD-PBE0": -4.53, "r²SCAN": -4.63, "PBEsol": -4.09}, "η_in_HSE06": 0.26}, {"nucleus": "¹⁷O", "count": 1, "place_Å": "0.27 -0.23 1.85", "from_the_nearest_atom_with_the_most_spin_Å": 1.66, "neighbours": "1 S at 1.66 Å, 2 Hf at 2.19 to 2.25 Å and 1 Sr at 2.46 Å", "spin_on_each_atom": {"HSE06": 0.137, "DD-PBE0": 0.137, "r²SCAN": 0.138, "PBEsol": 0.136}, "spin_in_its_sphere_in_HSE06": {"s": 0.004, "p": 0.109}, "isotropic_a_MHz": {"HSE06": -23.7, "DD-PBE0": -23.0, "r²SCAN": -32.3, "PBEsol": -19.7}, "core's_part_of_a_in_HSE06_MHz": 19.1, "axial_b_MHz": {"HSE06": -24.9, "DD-PBE0": -24.8, "r²SCAN": -24.6, "PBEsol": -22.4}, "principal_values_in_HSE06_MHz": [-73.5, 3.24, -0.85], "axis_of_b_in_HSE06": "0.45 0.88 0.15", "quadrupole_coupling_eQVzz/h_MHz": {"HSE06": -8.06, "DD-PBE0": -8.01, "r²SCAN": -7.94, "PBEsol": -7.16}, "η_in_HSE06": 0.17}, {"nucleus": "¹⁷O", "count": 1, "place_Å": "0.46 2.21 3.00", "from_the_nearest_atom_with_the_most_spin_Å": 2.55, "neighbours": "3 Hf at 2.04 to 2.13 Å", "spin_on_each_atom": {"HSE06": 0.057, "DD-PBE0": 0.057, "r²SCAN": 0.06, "PBEsol": 0.064}, "spin_in_its_sphere_in_HSE06": {"s": 0.002, "p": 0.044}, "isotropic_a_MHz": {"HSE06": -18.2, "DD-PBE0": -17.7, "r²SCAN": -20.8, "PBEsol": -13.6}, "core's_part_of_a_in_HSE06_MHz": 7.26, "axial_b_MHz": {"HSE06": -9.11, "DD-PBE0": -9.17, "r²SCAN": -9.72, "PBEsol": -9.67}, "principal_values_in_HSE06_MHz": [-36.5, -9.13, -9.12], "axis_of_b_in_HSE06": "-0.13 0.41 0.90", "quadrupole_coupling_eQVzz/h_MHz": {"HSE06": 1.0, "DD-PBE0": 0.97, "r²SCAN": 0.87, "PBEsol": 0.91}, "η_in_HSE06": 0.46}, {"nucleus": "¹⁷⁷Hf", "count": 1, "place_Å": "2.48 1.47 -0.43", "from_the_nearest_atom_with_the_most_spin_Å": 2.49, "neighbours": "6 O at 2.02 to 2.21 Å and 1 S at 2.49 Å", "spin_on_each_atom": {"HSE06": 0.001, "DD-PBE0": 0.001, "r²SCAN": 0.001, "PBEsol": 0.006}, "spin_in_its_sphere_in_HSE06": {"d": -0.002}, "isotropic_a_MHz": {"HSE06": -11.8, "DD-PBE0": -11.5, "r²SCAN": -13.5, "PBEsol": -9.23}, "axial_b_MHz": {"HSE06": -0.8, "DD-PBE0": -0.79, "r²SCAN": -0.79, "PBEsol": -0.65}, "principal_values_in_HSE06_MHz": [-13.4, -11.8, -10.2]}, {"nucleus": "¹⁷O", "count": 1, "place_Å": "2.93 -0.03 1.00", "from_the_nearest_atom_with_the_most_spin_Å": 2.8, "neighbours": "4 Hf at 2.12 to 2.28 Å", "spin_on_each_atom": {"HSE06": 0.013, "DD-PBE0": 0.013, "r²SCAN": 0.015, "PBEsol": 0.016}, "spin_in_its_sphere_in_HSE06": {"s": 0.001, "p": 0.009}, "isotropic_a_MHz": {"HSE06": -4.62, "DD-PBE0": -4.54, "r²SCAN": -5.41, "PBEsol": -4.15}, "core's_part_of_a_in_HSE06_MHz": 1.5, "axial_b_MHz": {"HSE06": -2.19, "DD-PBE0": -2.2, "r²SCAN": -2.48, "PBEsol": -2.39}, "principal_values_in_HSE06_MHz": [-8.99, -2.52, -2.34], "axis_of_b_in_HSE06": "0.77 -0.64 -0.04", "quadrupole_coupling_eQVzz/h_MHz": {"HSE06": -1.09, "DD-PBE0": -1.07, "r²SCAN": -1.01, "PBEsol": -0.95}, "η_in_HSE06": 0.42}, {"nucleus": "¹⁷⁷Hf", "count": 1, "place_Å": "-1.32 1.11 2.71", "from_the_nearest_atom_with_the_most_spin_Å": 2.57, "neighbours": "7 O at 2.09 to 2.25 Å and 1 S at 2.57 Å", "spin_on_each_atom": {"HSE06": 0.002, "DD-PBE0": 0.002, "r²SCAN": 0.002, "PBEsol": 0.003}, "spin_in_its_sphere_in_HSE06": {"d": 0.001}, "isotropic_a_MHz": {"HSE06": -6.34, "DD-PBE0": -6.22, "r²SCAN": -6.98, "PBEsol": -5.28}, "axial_b_MHz": {"HSE06": 0.41, "DD-PBE0": 0.41, "r²SCAN": 0.35, "PBEsol": 0.35}, "principal_values_in_HSE06_MHz": [-6.88, -6.64, -5.52], "axis_of_b_in_HSE06": "-0.04 -0.17 0.98"}], "agreement_between_methods": {"about": "Each is against HSE06. The overlap is 1 − Σ|s − s′|/Σ(|s| + |s′|) over all atoms, and is 1 where their spins are the same. The counts and the mean are over the shells above that have a principal value of 5 MHz or more in HSE06, and the mean is of the changes' sizes, in the principal value whose axis lies nearest to that of HSE06's largest. DD-PBE0 has nearly HSE06's share of exact exchange in this host, so their agreement is little test.", "DD-PBE0": {"overlap_of_the_atoms'_spins": 0.99, "shells_with_the_same_sign_of_a": "7 of 7", "same_strongest_shell": true, "mean_change_in_the_largest_principal_value_percent": 2}, "r²SCAN": {"overlap_of_the_atoms'_spins": 0.98, "shells_with_the_same_sign_of_a": "7 of 7", "same_strongest_shell": true, "mean_change_in_the_largest_principal_value_percent": 9}, "PBEsol": {"overlap_of_the_atoms'_spins": 0.93, "shells_with_the_same_sign_of_a": "7 of 7", "same_strongest_shell": true, "mean_change_in_the_largest_principal_value_percent": 13}}, "host_crystal": {"space_group": "P2_1/c", "primitive_cell_Å": ["5.1136 0.0000 -0.0068", "0.0000 5.1816 0.0000", "-0.8647 0.0000 5.2237"], "supercell_matrix": [[-1, 2, -1], [1, 2, 1], [2, -1, -1]], "nearest_image_Å": 12.4}, "run_times": ["a rough start in PBEsol or PBEsol+U, an HSE06 relaxation, and the couplings in HSE06 and then in the three other methods, in VASP (144 atoms): 5,893 s on 16 vCPUs (Intel Xeon)."]}